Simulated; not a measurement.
{"formula": "BaMgSb2", "space_group": "P4/nmm", "property": "Bader charges", "method": {"name": "r²SCAN+rVV10, with Bader's analysis of the density", "program": "our DFT code", "known_error": "In our tests on over 100 crystals, our DFT code's and VASP's mean charges of an element differed by 0.01 e in the median, and by about 0.3 e at most, in perchlorates, where our DFT code's match a calculation with all the electrons."}, "notes": ["Sites are numbered by element in the order of the structure's list, and are given only where an element's atoms differ by 0.05 e or more.", "A Bader charge is not an oxidation state: in a salt it's usually smaller, and in an alloy it also counts how the atoms share the space.", "Our own script averages the atoms' charges, and gives any maximum of the density on a bond between two like atoms of a non-metal or metalloid to those atoms.", "Electrons between the atoms, as in an electride, count as an atom's unless the density has a maximum there.", "The values leave out spin–orbit coupling."], "caution": "The crystal's structure or ground state is in some doubt; see the notes after the results.", "values": {"mean_charges_e": {"Ba": 1.3, "Mg": 1.54, "Sb": -1.42}, "charges_of_unlike_sites_e": {"Sb1": -0.61, "Sb2": -2.23}, "mean_basin_volumes_Å3": {"Ba": 29.1, "Mg": 7.2, "Sb": 45.9}}, "structure": {"origin_choice": 2, "cell": {"a": 4.537, "c": 12.456}, "sites": [["Ba", "2c", 0.25, 0.25, 0.2772], ["Mg", "2a", 0.75, 0.25, 0], ["Sb", "2b", 0.75, 0.25, 0.5], ["Sb", "2c", 0.25, 0.25, 0.8592]], "relaxed_in": "r²SCAN+rVV10", "starting_structure": "a calculated one from the Alexandria database"}, "ground_state": {"method": "r²SCAN+rVV10", "program": "our DFT code", "energy_above_hull_meV_per_atom": 5, "magnetic_order": "none"}, "notes_on_the_results": {"notes": ["The remaining notes are on the crystal's structure and ground state.", "The ground state's bands, in r²SCAN+rVV10, touch or overlap only slightly, and that functional can close a real gap."]}, "run_times": {"this_property": ["Our DFT code, r²SCAN+rVV10 single point with Bader charges (8 atoms, 144 k-points): 27 s on 4 vCPUs (Intel Xeon)."]}}